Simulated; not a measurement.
{"formula": "Sr2Pt4AuGe3", "space_group": "P-4m2", "property": "relaxed structure and formation energy", "method": {"name": "r²SCAN", "program": "our DFT code", "known_error": "On alloys and other crystals with few anions or none in our tests, it missed measured formation enthalpies by 0.05 eV per atom and volumes by 1.5% on average. Its competing phases and elements may have used any of our builds. Put on one zero, their energies agreed within 0.13 meV per atom in nine of ten, but about one magnetic run in fifty ended in another state."}, "notes": ["A learned potential took the relaxation's first steps, and DFT finished it. No distortion of lower symmetry was looked for, except any that an order of spins or orbitals brings, so the crystal may be unstable against one.", "The values with spin–orbit coupling rest on a further run, with no atom moved. All the others leave it out. In our tests on six compounds, our DFT code and VASP differed by 0.01 eV per atom on average in the coupling's effect on the formation energy.", "The hull is built from a list of measured and predicted phases of these elements, in the same method. Most of those were relaxed by a learned potential and then loosely by DFT, which in a few left the potential's cell as it was.", "In our tests the cohesive energies of 22 transition metals missed by 0.4 eV per atom on average, and a compound carries its elements' errors in proportion.", "The states at the Fermi level are averaged over about 0.1 eV.", "A label such as Pt1 counts that element's sites, in the structure's order.", "The formation energy is relative to fcc Sr (ferromagnetic in r²SCAN, unlike the real metal; the moments lower that metal by about 8 meV per Sr atom), fcc Pt, fcc Au and diamond Ge.", "Our list of phases has no other structure of this formula, so none was compared."], "values": {"formation_energy_eV_per_atom": -0.763, "energy_above_hull_meV_per_atom": 48, "cohesive_energy_eV_per_atom": 4.9, "band_gap_eV": 0.0, "states_at_fermi_level_per_eV_per_atom": 0.44, "unenhanced_sommerfeld_coefficient_mJ_per_K2_per_mol_of_atoms": 1.05, "density_g_per_cm3": 11.27, "volume_Å3_per_atom": 20.18, "magnetic_order": "none", "formation_energy_with_spin_orbit_eV_per_atom": -0.738, "band_gap_with_spin_orbit_eV": 0.0, "states_at_fermi_level_with_spin_orbit_per_eV_per_atom": 0.46, "dimensions_of_bonding": 3, "is_polar": false, "nearest_neighbours_Å": {"Pt–Ge": 2.42, "Pt–Au": 2.66, "Sr–Pt": 3.32}, "neighbours": {"Sr": "8 Pt (4 at 3.32 and 4 at 3.42 Å), 2 Au at 3.35 Å and 6 Ge (2 at 3.35 and 4 at 3.44 Å) [1 more Ge at 3.80 Å]", "Pt1 and Pt2": "4 Ge at 2.53 Å, 4 Pt at 3.15 Å and 4 Sr at 3.42 Å", "Pt3": "3 Ge (1 at 2.42 and 2 at 2.66 Å), 2 Au at 2.66 Å and 4 Sr at 3.32 Å", "Au": "4 Pt at 2.66 Å, 4 Ge at 3.15 Å and 4 Sr at 3.35 Å [distorted cuboctahedron]", "Ge1": "4 Pt at 2.66 Å, 4 Au at 3.15 Å and 4 Sr at 3.35 Å [distorted cuboctahedron]", "Ge2": "5 Pt (1 at 2.42 and 4 at 2.53 Å) and 4 Sr at 3.44 Å [1 more Sr at 3.80 Å]"}, "shortest_distances_of_other_pairs_Å": {"Ge–Ge": 3.97}, "lowest_mixture_of_other_formulas": [{"formula": "SrPt2Ge2", "space_group": "P2_1/c", "share_of_atoms": 0.625, "formation_energy_eV_per_atom": -0.858, "structure_is_by_analogy": true}, {"formula": "SrPt3Ge", "space_group": "Cmcm", "share_of_atoms": 0.25, "formation_energy_eV_per_atom": -0.825, "structure_is_by_analogy": true}, {"formula": "SrAu5", "space_group": "P6/mmm", "share_of_atoms": 0.1, "formation_energy_eV_per_atom": -0.482, "structure_is_from": "the Materials Project"}, {"formula": "SrAu2", "space_group": "Imma", "share_of_atoms": 0.025, "formation_energy_eV_per_atom": -0.793, "structure_is_from": "the Materials Project"}], "energy_above_that_mixture_meV_per_atom": 48}, "structure": {"cell": {"a": 4.453, "c": 10.181}, "sites": [["Sr", "2g", 0, 0.5, 0.2544], ["Pt", "1a", 0, 0, 0], ["Pt", "1b", 0.5, 0.5, 0], ["Pt", "2g", 0, 0.5, 0.6437], ["Au", "1c", 0.5, 0.5, 0.5], ["Ge", "1d", 0, 0, 0.5], ["Ge", "2g", 0, 0.5, 0.8814]], "relaxed_in": "r²SCAN", "before_relaxation": {"source": "a calculated one from the Alexandria database", "space_group": "P-4m2", "cell": {"a": 4.481, "c": 10.343}, "sites": [["Sr", "2g", 0, 0.5, 0.2539], ["Pt", "1a", 0, 0, 0], ["Pt", "1b", 0.5, 0.5, 0], ["Pt", "2g", 0, 0.5, 0.6462], ["Au", "1c", 0.5, 0.5, 0.5], ["Ge", "1d", 0, 0, 0.5], ["Ge", "2g", 0, 0.5, 0.8822]]}}, "notes_on_the_results": {"notes": ["No lower state came from starting with parallel or opposed spins."]}, "run_times": {"relaxation_and_ground_state": ["The learned potential PET-MAD, first guess at the structure, which DFT may not use (10 atoms): 13 s on 4 vCPUs (AMD EPYC).", "Our DFT code, r²SCAN single point, 9 runs (10 atoms): from 13 s (196 k-points, light settings) to 27 s (432 k-points) on 4 vCPUs (AMD EPYC), summing to 2.8 min.", "Our DFT code, r²SCAN single point, 3 runs (20 atoms, spin-polarised, light settings): from 20 s (98 k-points) to 37 s (128 k-points) on 16 vCPUs (AMD EPYC), summing to 82 s.", "Our DFT code, r²SCAN relaxation, 2 runs (10 atoms): 10 s (196 k-points, 4 steps) and 22 s (432 k-points, 5 steps) on 16 vCPUs (AMD EPYC).", "Our DFT code, r²SCAN single point with band energies (10 atoms, 256 k-points, bands at 115 k-points): 20 s on 16 vCPUs (AMD EPYC).", "Our DFT code, r²SCAN single point with density of states (10 atoms, 147 k-points, 1,176-point k-mesh for the density of states): 15 s on 16 vCPUs (AMD EPYC).", "Our DFT code, r²SCAN+SOC single point with density of states (10 atoms, 147 k-points, 1,176-point k-mesh for the density of states): 44 s on 16 vCPUs (AMD EPYC).", "Together these used 64 vCPU-minutes."]}}